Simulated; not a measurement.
{"formula": "Hf3ZrBN3", "space_group": "Pm-3m", "property": "band gap", "method": {"name": "HSE06, without phonons or spin–orbit coupling", "program": "dft", "known_error": "In our tests HSE06 closed several narrow gaps, of up to 0.3 eV, and an optical one of 0.75 eV. A zero can also be false where the real crystal has a lower symmetry."}, "notes": ["The calculation keeps the crystal's symmetry, so it could miss a gap that needs orbitals or charges to order, or atoms to pair."], "values": {"band_gap_eV": 0.0}, "structure": {"cell": {"a": 4.608}, "sites": [["Hf", "3c", 0, 0.5, 0.5], ["Zr", "1a", 0, 0, 0], ["B", "1b", 0.5, 0.5, 0.5], ["N", "3d", 0.5, 0, 0]], "relaxed_in": "r²SCAN", "starting_structure": "a calculated one, made by putting other elements into a structure from the Materials Project or the Crystallography Open Database and relaxing it with the learned potential PET-OMat"}, "ground_state": {"method": "r²SCAN", "program": "dft", "energy_above_hull_meV_per_atom": 8, "band_gap_eV": 0.0, "band_gap_with_spin_orbit_eV": 0.0, "magnetic_order": "none"}, "run_times": {"this_property": ["HSE06 single point with band energies (8 atoms, 128 k-points, bands at 3 k-points): 22 s on 16 vCPUs (AMD EPYC)."]}}